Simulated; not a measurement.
{"formula": "Hf2TiSe6", "space_group": "C2/m", "property": "band gap", "method": {"name": "HSE06, without phonons or spin–orbit coupling, but for the values that name the coupling", "program": "dft"}, "notes": ["The change that spin–orbit coupling makes to the gap is from HSE06 made self-consistent with it.", "In our tests on 16 gaps under 4 eV, HSE06 with the coupling was 0.2 eV narrower than measured on average, and it can be 1 eV narrower in an ionic crystal.", "Coordinates of k are in the reciprocal axes of the conventional cell."], "values": {"band_gap_eV": 0.59, "gap_type": "indirect", "valence_top_at": "Γ", "conduction_bottom_at": "zone-boundary point k = (1, 0, 0)", "least_direct_gap_eV": 0.67, "least_direct_gap_at": "Γ", "band_gap_with_spin_orbit_eV": 0.4, "least_direct_gap_with_spin_orbit_eV": 0.47}, "structure": {"cell": {"a": 16.48, "b": 3.692, "c": 7.654, "beta": 105.94}, "sites": [["Hf", "4i", 0.3354, 0, 0.669], ["Ti", "2a", 0, 0, 0], ["Se", "4i", 0.1621, 0, 0.0808], ["Se", "4i", 0.1664, 0, 0.5824], ["Se", "4i", 0.5021, 0, 0.7652]], "relaxed_in": "r²SCAN+rVV10", "starting_structure": "a calculated one from the Alexandria database"}, "ground_state": {"method": "r²SCAN+rVV10", "program": "dft", "energy_above_hull_meV_per_atom": 21, "band_gap_eV": 0.19, "band_gap_with_spin_orbit_eV": 0.0, "magnetic_order": "none"}, "notes_on_the_results": {"on_the_method": {"known_error": "In our tests on 27 semiconductors to which it gave under 1 eV, HSE06 missed the measured gap by 0.2 eV on average."}}, "run_times": {"this_property": ["HSE06 single point with band energies, 6 runs (9 atoms): from 26 s (36 k-points, bands at 3 k-points) to 46 s (80 k-points, bands at 3 k-points) on 16 vCPUs (AMD EPYC), summing to 3.8 min.", "HSE06 single point, 3 runs (9 atoms): from 38 s (36 k-points) to 2.8 min (80 k-points) on 16 vCPUs (AMD EPYC), summing to 5.3 min.", "HSE06+SOC single point (9 atoms, 80 k-points): 4.2 min on 16 vCPUs (AMD EPYC).", "HSE06+SOC single point with band energies (9 atoms, 80 k-points, bands at 5 k-points): 3.7 min on 32 vCPUs (AMD EPYC).", "Together these used 5.5 vCPU-hours."]}}